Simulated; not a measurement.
{"formula": "YMnInTe3", "space_group": "Cmcm", "property": "refractive index and optical absorption", "method": {"name": "r²SCAN+rVV10 by independent particles, moved to HSE06's gap, without excitons, local fields, phonons or spin–orbit coupling", "program": "dft", "known_error": "We have no test on magnets, and in our tests on 54 other crystals with direct gaps over 1.2 eV, it missed the refractive index measured below the gap by 3% on average."}, "notes": ["In a magnet one shift for all transitions is crude, and those within an ion's own shell, which colour many such crystals, are missing. Its magnetic order, with its orbitals, has less symmetry than the given structure, and so adds to any difference between polarisations. Domains, or warmth, would average that part out. If p, d or f levels of Te form a band edge, spin–orbit coupling mixes them, which can brighten a weak or forbidden transition, though not one that parity forbids.", "Spin–orbit coupling, which is left out, narrows the band gap by an estimated 0.06 eV, and may move the onsets by as much.", "The onsets share the error of HSE06's gap. In our tests on eight chalcogenides of divalent manganese, HSE06 missed the measured gap by 0.3 eV on average, and was about 1 eV too narrow in the one oxide.", "The remaining notes are on the crystal's structure and ground state.", "Without a U, the gap in r²SCAN+rVV10 of a compound with moments on an open d shell can be several times too narrow.", "r²SCAN+rVV10 can choose the wrong magnetic order, or give one to a crystal that really has none."], "caution": "Some of these results are doubtful; see the notes after them.", "values": {"refractive_index_at_long_wavelengths": 3.12, "electronic_permittivity": 9.73, "refractive_index_at_589_nm": 3.92, "refractive_index_at_589_nm_by_polarisation": {"along a": 4.06, "along b": 3.75, "along c": 3.95}, "birefringence_at_long_wavelengths": 0.117, "birefringence_at_589_nm": 0.327, "abbe_number": null, "onset_of_direct_absorption_at_1_per_μm_eV": 1.7, "onset_above_band_gap_eV": 0.23, "onset_of_direct_absorption_at_10_per_μm_eV": 2.25, "direct_absorption_at_589_nm_per_μm": 4.7, "efficiency_of_an_ideal_solar_cell_0.5_μm_thick_by_direct_absorption_percent": 24.0}, "structure": {"cell": {"a": 4.351, "b": 15.004, "c": 11.546}, "sites": [["Y", "4a", 0, 0, 0], ["Mn", "4c", 0, 0.4632, 0.25], ["In", "4c", 0, 0.7565, 0.25], ["Te", "4c", 0, 0.0748, 0.25], ["Te", "8f", 0, 0.3614, 0.0584]], "relaxed_in": "r²SCAN+rVV10", "starting_structure": "a calculated one from the Open Quantum Materials Database"}, "ground_state": {"method": "r²SCAN+rVV10", "program": "dft", "energy_above_hull_meV_per_atom": 31, "magnetic_order": "antiferromagnetic"}, "notes_on_the_results": {"notes": ["Every transition is moved up by 0.36 eV, which makes the least direct gap 1.56 eV, as in HSE06. The band gap in HSE06 is 1.47 eV, and without phonons nothing is absorbed between the two.", "The transition across r²SCAN+rVV10's least direct gap is weak: its Kane energy 2|p|²/m is 0.02 eV, as a mean over polarisations (0.00 along a, 0.07 along b and 0.00 along c). That is summed over the 2 transitions within about 0.03 eV of the lowest. The first transition at that point whose mean Kane energy is 1 eV or more lies 1.09 eV higher.", "The polarisations' onsets lie close together: their spread, from where one reaches 1 per μm to where all do, is 0.06 eV.", "Up to 9 eV, the mean ε₂, smoothed by 0.1 eV, has a peak of 15 at 3.9 eV.", "Light of 589 nm lies above the direct gap, so the index there is the real part of a complex one, which we haven't tested and which can change fast with the wavelength. The mean index rises by 0.4378 from 656 to 486 nm, for an Abbe number of 6.7, which doesn't count, since the crystal absorbs at or near those wavelengths.", "Sunlight (AM1.5G) offers 30.2 mA/cm² above the band gap of 1.47 eV, of which a film 500 nm thick on a mirror, with no reflection at its front, absorbs 22.5 by direct transitions. With only the radiative loss of a perfect absorber with that gap, a film's efficiency would be 24.0%.", "The order of its spins splits polarisations that the given structure makes alike, so the spread of the onsets is unsure, and the birefringence may owe something to that order."]}, "run_times": {"this_property": ["HSE06 single point with band energies (24 atoms, 12 k-points, bands at 8 k-points, spin-polarised): 88 s on 32 vCPUs (AMD EPYC).", "PBEsol+U single point (24 atoms, 4 k-points, spin-polarised): 13 s on 4 vCPUs (AMD EPYC).", "HSE06 single point (24 atoms, 12 k-points, spin-polarised): 79 s on 32 vCPUs (Intel Xeon).", "r²SCAN+rVV10 single point with independent-particle optics (24 atoms, 60 k-points, 345 bands, k·p interpolation between the k-points, spin-polarised): 4.6 min on 16 vCPUs (AMD EPYC).", "r²SCAN+rVV10 single point with independent-particle optics (24 atoms, 60 k-points, 1 k-point for the optics, 79 empty bands, spin-polarised): 75 s on 16 vCPUs (AMD EPYC).", "Together these used 3.1 vCPU-hours."]}}